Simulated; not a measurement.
{"formula": "ZnMnGa4S8", "space_group": "C2", "property": "electric field gradients and quadrupole couplings", "method": {"name": "r²SCAN", "program": "dft", "known_error": "In our tests on 74 crystals, none a known magnet or with a U, 83 quadrupole couplings lay typically 10% from the measured ones, but small ones can be far off, and in four salts with nearly degenerate d orbitals Fe's Mössbauer splittings were mostly 1.6 to 3 times too large."}, "notes": ["The gradients are for atoms at rest. Vzz is the tensor's principal value of largest size. A coupling is the size of eQVzz/h, for the isotope's tabulated quadrupole moment Q (Stone, IAEA, INDC(NDS)-0833, 2021). A site's number counts its element's sites in the structure's order.", "The gradients are those of the magnetic state, whose order, uneven filling of the orbitals or slight distortion can give a site a gradient or an asymmetry that the structure's symmetry forbids. Where it makes a site's atoms differ, the largest is given. An NQR line leaves out the hyperfine field of that order, which would split it.", "The remaining notes are on the crystal's structure and ground state.", "r²SCAN can choose the wrong magnetic order, or give one to a crystal that really has none."], "caution": "The crystal's structure or ground state is in some doubt; see the notes after the results.", "structure": {"cell": {"a": 7.604, "b": 10.358, "c": 7.605, "beta": 90.03}, "sites": [["Zn", "2a", 0, 0, 0], ["Mn", "2b", 0, 0.4992, 0.5], ["Ga", "2a", 0, 0.4989, 0], ["Ga", "2b", 0, 1.0004, 0.5], ["Ga", "4c", 0.2493, 0.2497, 0.7534], ["S", "4c", 0.001, 0.8708, 0.7453], ["S", "4c", 0.0039, 0.3673, 0.2401], ["S", "4c", 0.241, 0.1322, 0.4994], ["S", "4c", 0.2445, 0.6283, 0.9959]], "relaxed_in": "r²SCAN", "starting_structure": "a guess, made by putting other elements into another crystal's structure, and relaxing or resizing it with learned potentials"}, "values": {"sites": {"Zn": {"Vzz_1e21_V_per_m2": 1.4, "asymmetry": 0.14, "isotope": "67Zn", "quadrupole_coupling_size_MHz": 4.13, "highest_NQR_line_MHz": 1.23}, "Mn": {"Vzz_1e21_V_per_m2": 1.24, "asymmetry": 0.25, "isotope": "55Mn", "quadrupole_coupling_size_MHz": 9.92, "highest_NQR_line_MHz": 2.94}, "Ga1": {"Vzz_1e21_V_per_m2": 0.23, "asymmetry": 0.15, "Vzz_axis": "along a", "isotope": "69Ga", "quadrupole_coupling_size_MHz": 0.966, "highest_NQR_line_MHz": 0.485}, "Ga2": {"Vzz_1e21_V_per_m2": 0.23, "asymmetry": 0.09, "Vzz_axis": "along c", "isotope": "69Ga", "quadrupole_coupling_size_MHz": 0.959, "highest_NQR_line_MHz": 0.48}, "Ga3": {"Vzz_1e21_V_per_m2": -0.28, "asymmetry": 0.62, "isotope": "69Ga", "quadrupole_coupling_size_MHz": 1.15, "highest_NQR_line_MHz": 0.611}, "S1": {"Vzz_1e21_V_per_m2": -10.3, "asymmetry": 0.5, "isotope": "33S", "quadrupole_coupling_size_MHz": 17.3, "highest_NQR_line_MHz": 9.02}, "S2": {"Vzz_1e21_V_per_m2": -9.59, "asymmetry": 0.74, "isotope": "33S", "quadrupole_coupling_size_MHz": 16.1, "highest_NQR_line_MHz": 8.74}, "S3": {"Vzz_1e21_V_per_m2": -9.71, "asymmetry": 0.77, "isotope": "33S", "quadrupole_coupling_size_MHz": 16.3, "highest_NQR_line_MHz": 8.91}, "S4": {"Vzz_1e21_V_per_m2": -10.2, "asymmetry": 0.46, "isotope": "33S", "quadrupole_coupling_size_MHz": 17.1, "highest_NQR_line_MHz": 8.85}}}, "ground_state": {"method": "r²SCAN", "program": "dft", "energy_above_hull_meV_per_atom": 1, "magnetic_order": "antiferromagnetic"}, "notes_on_the_results": {"notes": ["By Löwdin's projections, Ga1's p orbital along the axis of Vzz holds 0.57 electrons, and the two across it 0.56 each on average; Ga2's p orbital along the axis of Vzz holds 0.56 electrons, and the two across it 0.56 each on average; Ga3's p orbital along the axis of Vzz holds 0.58 electrons, and the two across it 0.56 each on average. These counts move charge from anions to cations, so they compare only between sites with like neighbours, and to about 0.03 electron. In our tests an imbalance of under 0.2 electron followed the gradient poorly.", "The remaining notes are on the crystal's structure and ground state.", "Without a U, the gap in r²SCAN of a compound with moments on an open d shell can be several times too narrow."]}, "run_times": {"this_property": ["r²SCAN single point with electric field gradients (28 atoms, 64 k-points, spin-polarised): 90 s on 16 vCPUs (AMD EPYC).", "r²SCAN single point (28 atoms, 64 k-points, spin-polarised): 2.0 min on 16 vCPUs (AMD EPYC).", "Together these used 55 vCPU-minutes."]}}